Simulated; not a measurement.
{"formula": "ScRu2Ga", "space_group": "P4/mmm", "property": "Mössbauer parameters", "of": {"nucleus": "99Ru"}, "method": {"name": "r²SCAN", "program": "dft", "known_error": "In our tests its isomer shifts missed 11 measured ones by 0.06 mm/s on average, of a range of 1.9."}, "notes": ["The parameters are for atoms at rest. Velocities are for the γ ray of 89.4 keV. The coupling is eQVzz, for the excited level's tabulated quadrupole moment Q of +231 mb (Stone, IAEA, INDC(NDS)-0833, 2021).", "The hyperfine field rests on the calculated magnetic order, leaves out its orbital and dipolar parts, which can be as large, and isn't given as a value. In our tests on two oxides, with parallel spins, it was 0.9 and 2.9 times the measured one.", "The isomer shift is against Ru metal, from the density at the nucleus by a straight line that is fitted to the measured shifts of 11 sites. Four of those are complex ions, which we calculated in salts of our own choice. We haven't compared this nucleus's calculated couplings with measured ones.", "The gradients are those of the magnetic state, whose order, uneven filling of the orbitals or slight distortion can give a site a gradient or an asymmetry that the structure's symmetry forbids."], "caution": "The crystal's structure or ground state is in some doubt; see the notes after the results.", "structure": {"cell": {"a": 4.31, "c": 3.173}, "sites": [["Sc", "1a", 0, 0, 0], ["Ru", "2e", 0, 0.5, 0.5], ["Ga", "1c", 0.5, 0.5, 0]], "relaxed_in": "r²SCAN", "starting_structure": "a calculated one from the Open Quantum Materials Database"}, "values": {"sites": {"Ru": {"isomer_shift_mm_per_s": -0.4, "quadrupole_coupling_mm_per_s": -0.3, "Vzz_1e21_V_per_m2": -3.87, "asymmetry": 0.02, "Vzz_axis": "at right angles to c", "contact_hyperfine_field_T": null}}}, "ground_state": {"method": "r²SCAN", "program": "dft", "energy_above_hull_meV_per_atom": 0, "magnetic_order": "ferromagnetic", "kind_of_order_is_decided_in_this_method": false}, "notes_on_the_results": {"notes": ["At Ru the calculation gives a contact hyperfine field of −4.9 T, counted as positive along the crystal's net spin moment.", "By Löwdin's projections, Ru's d orbitals hold 7.52 electrons, and dxy + dx²−y² − (dxz + dyz)/2 − dz² is +0.09, with z along the axis of Vzz. These counts move charge from anions to cations, so they compare only between sites with like neighbours, and to about 0.03 electron. A positive imbalance makes Vzz more positive, but uneven p orbitals, which aren't counted, often outweigh it.", "The remaining notes are on the crystal's structure and ground state.", "Learned potentials relaxed some other structures of this formula and put them higher, and DFT didn't calculate them, so one may still be lower.", "The magnetic order is undecided, since the lowest states are too close to rank with confidence. DFT often gives a metal weak moments that the real one lacks, so this one's may not be real."]}, "run_times": {"this_property": ["r²SCAN single point with electric field gradients, 2 runs (4 atoms, spin-polarised): 43 s (6,656 k-points) and 1.7 min (16,900 k-points) on 16 vCPUs (AMD EPYC).", "r²SCAN single point (4 atoms, 3,388 k-points, spin-polarised): 79 s on 4 vCPUs (AMD EPYC).", "Together these used 44 vCPU-minutes."]}}